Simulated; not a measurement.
{"material": "amorphous Ge₂₄Te₅₇Se₁₉", "family": "selector and phase-change alloys", "design": {"base": "Te", "second": "Ge", "second_percent": 24, "third": "Se", "third_percent": 19, "fourth": null, "fourth_percent": 0}, "nominal_atomic_percent": {"Ge": 24.0, "Se": 19.0, "Te": 57.0}, "method": "A learned potential (a NEP) cooled 6 melts of about 100 atoms (starting temperature 1200 K) at 0.7 K/ps, under 0.3 GPa, and another, PET-MAD, annealed them. r²SCAN+rVV10 then relaxed each glass's atoms and volume at 0 K. The melts were cooled under a load, which was chosen to bring six trial glasses near their measured densities. So fast a quench leaves more disorder than a real glass has, and the composition may really crystallise or unmix. VASP then calculated the cells in r²SCAN+rVV10 at one k-point, without spin. A cell counts as relaxed if no force is over 0.15 eV/Å. A learned potential proposes how the ions follow a strain or a field, and directions in which it slides are pinned. That can leave one cell's modulus a fifth too high. The moduli are Voigt's averages, an upper bound. Neighbours are counted within 0.4 Å of the sum of their covalent radii but not across four-membered rings, and their means are over the atoms. The mean bond length averages each kind of bond's median. The formation energy is from the elements' crystals and molecules, whose runs had their own cutoff and k-meshes, with no correction. The electrons' responses are plain r²SCAN's. The spectrum is of independent electrons on a finer mesh, with the empty bands raised by HSE06's shift. Tauc's line is fitted where α is 100,000 to 400,000 per cm. The index is at 1550 nm, from that spectrum alone. The index leaves out the defects' absorption, below the Tauc gap or under 0.25 eV in r²SCAN. A nearly gapless cell's index can be a fifth from the others'.", "check_against_measurements": {"summary": "Against measurements on chalcogenide films and glasses, this method's mean error, and its root-mean-square error in a change, were: density 3% low and 4% (32 cases, and 1 with no value); Young's modulus 14% low and 20% (32 cases); index 7% high and 11% (18 cases); dielectric constant κ 4% high and 24% (8 cases, and 2 with no value); Tauc gap 22% low and 29% (27 cases). Over amorphous materials of all sorts, they were 1% high and 2% for 50 bond lengths, and 1% high and 13% for 53 coordination numbers. Between like materials the Tauc gap did no better than predicting no change. There were too few cases to judge dielectric constant κ. No formation energy or thermal conductivity was compared.", "properties": {"density": {"bar": "met", "least_change_taken_as_resolved": "10%"}, "Young's modulus": {"bar": "missed, with an error in a change of 20%, against a bar of 13% and 44% for predicting no change", "least_change_taken_as_resolved": "22%"}, "refractive index": {"bar": "missed, with an error in a change of 11%, against a bar of 3.5% and 22% for predicting no change", "least_change_taken_as_resolved": "13%"}, "mean bond length": {"bar": "missed, with an error in a change of 2.7% among films, against a bar of 2% and 22% for predicting no change", "least_change_taken_as_resolved": "4%"}, "mean coordination number": {"bar": "missed, with an error in a change of 13% (15% among films), against a bar of 10% and 69% for predicting no change", "least_change_taken_as_resolved": "17%"}}, "failed": {"Tauc gap, between like materials": "an error in a change of 29%, against a bar of 9% and 24% for predicting no change"}}, "remarks": ["Tauc's line is fitted to the cells' mean r²SCAN spectrum of independent electrons, raised by that much, where α is 100,000 to 400,000 cm⁻¹."], "density_g_per_cm3": {"mean": 5.131, "standard_error": 0.021, "cells": 6}, "youngs_modulus_gpa": {"mean": 19.43, "standard_error": 1.021, "cells": 6}, "refractive_index": {"mean": 3.806, "standard_error": 0.105, "cells": 4}, "static_dielectric_constant": {"mean": 20.387, "standard_error": 2.481, "cells": 2}, "tauc_gap_ev": {"mean": 0.83, "standard_error": 0.066, "cells": 4}, "mean_coordination": {"mean": 2.533, "standard_error": 0.013, "cells": 6}, "mean_bond_length_angstrom": {"mean": 2.603, "standard_error": 0.005, "cells": 6}, "formation_energy_ev_per_atom": {"mean": -0.003, "standard_error": 0.003, "cells": 6}, "reuss_lower_bound_on_youngs_modulus_gpa": 17.79, "neighbours": {"Ge": {"Ge": {"number": 0.194, "median_distance_angstrom": 2.498}, "Se": {"number": 1.458, "median_distance_angstrom": 2.391}, "Te": {"number": 2.222, "median_distance_angstrom": 2.624}}, "Se": {"Ge": {"number": 1.842, "median_distance_angstrom": 2.391}, "Te": {"number": 0.167, "median_distance_angstrom": 2.607}}, "Te": {"Ge": {"number": 0.936, "median_distance_angstrom": 2.624}, "Se": {"number": 0.056, "median_distance_angstrom": 2.607}, "Te": {"number": 1.152, "median_distance_angstrom": 2.801}}}, "spectrum": {"note": "Near and below the gap it includes the defect states that so fast a quench leaves.", "photon_energy_ev": [0.3, 0.8, 1.3, 1.8, 2.3, 2.8, 3.3, 3.8], "epsilon_2": [0.0, 1.609, 4.758, 9.37, 12.606, 12.952, 11.117, 9.561]}, "notes_on_the_results": {"remarks": ["Cell 2 gave no response to a field. The electrons didn't reach self-consistency.", "Cell 4 gave no response to a field. Its gap in r²SCAN is under 0.25 eV, which is too narrow for a finite field.", "HSE06's highest filled and lowest empty levels at Γ, which may be a defect's, lie 0.95, 0.83, 0.75, 0.55 eV apart in the cells. It puts the six levels on each side of the gap 0.37 eV further apart, on average, than r²SCAN does.", "The cells' own indices are 3.566, 3.680, 3.984, 3.975, and those cells' mean density is 5.148 g/cm³."]}, "run_times": ["melt and quench on a learned NEP in LAMMPS, and an anneal on PET-MAD-S 1.6, 6 runs (100 atoms): 920 to 1,927 s each on 4 vCPUs (AMD EPYC).", "r²SCAN+rVV10 relaxation in VASP, 6 runs (100 atoms): 928 to 2,955 s each on 16 vCPUs (AMD EPYC).", "r²SCAN response to a field in VASP, 2 runs (100 atoms): 3,159 to 3,818 s each on 16 vCPUs (AMD EPYC).", "r²SCAN+rVV10 force constants in VASP, 2 runs (100 atoms): 818 to 835 s each on 16 vCPUs (AMD EPYC).", "r²SCAN+rVV10 elastic constants in VASP, 6 runs (100 atoms): 864 to 2,041 s each on 16 vCPUs (AMD EPYC, Intel Xeon).", "HSE06 levels in VASP, 4 runs (100 atoms): 166 to 296 s each on 16 vCPUs (AMD EPYC, Intel Xeon).", "r²SCAN optical spectrum in VASP, 4 runs (100 atoms): 679 to 925 s each on 16 vCPUs (AMD EPYC).", "r²SCAN response to a field in VASP, with no result, 2 runs: 98 to 11,288 s each on 16 vCPUs (AMD EPYC, Intel Xeon)."]}